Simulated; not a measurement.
{"formula": "NaInS2", "space_group": "R-3m", "property": "large polarons", "method": {"name": "r²SCAN, by Fröhlich's model and Feynman's solution of it, from the band masses, the Born charges and the vibrations at Γ", "program": "dft", "known_error": "In our tests on six simple semiconductors and halides, the electrons' coupling lay within 20% of the value that follows from measurements in five (listed by Devreese, arXiv:cond-mat/0004497) and was half of it in CuCl (whose measured phonon we took from memory), and holes, edges of d or f bands and compounds of Pb, Bi or Po weren't tested."}, "notes": ["Spin–orbit coupling is left out. Where an edge is made of the levels of In, other than s levels, it can change that carrier's mass severalfold, and the other values change with the mass.", "Masses are in electron masses, at the polar phonons' energy from each band edge, and α is the Fröhlich coupling. The model leaves out short-range forces, which can trap a carrier whatever its α.", "Here k is in the reciprocal vectors of the cell that is given.", "The remaining notes are on the crystal's structure and ground state.", "The gap in r²SCAN is typically 20 to 30% too narrow, by our tests."], "caution": "The crystal's structure or ground state is in some doubt; see the notes after the results.", "structure": {"cell": {"a": 3.822, "c": 19.915}, "sites": [["Na", "3a", 0, 0, 0], ["In", "3b", 0, 0, 0.5], ["S", "6c", 0, 0, 0.24]], "relaxed_in": "r²SCAN", "starting_structure": "a measured one from the Crystallography Open Database"}, "values": {"electron_frohlich_coupling": 1.46, "electron_polaron_binding_meV": 55, "electron_polaron_mass_m_e": 0.56, "hole_frohlich_coupling": 2.36, "hole_polaron_binding_meV": 90, "hole_polaron_mass_m_e": 1.7, "mean_longitudinal_polar_phonon_meV": 37}, "ground_state": {"method": "r²SCAN", "program": "dft", "energy_above_hull_meV_per_atom": 0, "magnetic_order": "none"}, "notes_on_the_results": {"notes": ["ε∞ is 5.34 and ε₀ is 13.8, and 1/ε∞ − 1/ε₀, as a mean over directions, is 0.114. The longitudinal polar modes that screen most lie between 31 and 39 meV.", "Electrons, at the zone-boundary point k = (0, 0.5, 1): the conductivity mass is 0.43, and α uses ⟨√m⟩² = 0.44. Summed over the polar modes, α is 1.46, and with a mean phonon of 37 meV the length √(ħ/2mω) is 15.3 Å. The polaron is bound by 55.1 meV, and its mass is 0.56.", "Holes, at a point near k = (0, 0.14, 1): the conductivity mass is 0.79, and α uses ⟨√m⟩² = 1.1. Summed over the polar modes, α is 2.36, and with a mean phonon of 37 meV the length √(ħ/2mω) is 9.5 Å. The polaron is bound by 90.1 meV, and its mass is 1.7. With the band's anisotropy, the coupling is taken to add to the polaron's mass as α = 3.41 would in a round band. By direction and band, the masses run from about 0.31 to 3.6 or more, so one mass stands for them only roughly.", "The remaining notes are on the crystal's structure and ground state.", "Learned potentials relaxed some other structures of this formula and put them higher, and DFT didn't calculate them, so one may still be lower."]}, "run_times": {"this_property": ["r²SCAN DFPT Γ-point phonons, permittivity and Born charges with their ground state (4 atoms, 196 k-points, further k-points of its own for the field's response): 61 s on 4 vCPUs (Intel Xeon Platinum 8375C).", "r²SCAN single point with band energies, 5 runs (4 atoms, 108 k-points): from 4 s (bands at 1 k-point) to 7 s (bands at 197 k-points) on 4 vCPUs (AMD EPYC), summing to 27 s.", "Together these used 5.9 vCPU-minutes."]}}